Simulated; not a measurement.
{"formula": "BiAsTeSe2", "space_group": "R3m", "property": "lattice thermal conductivity", "of": {"temperature_K": 600}, "method": {"name": "the phonons' Boltzmann equation with three-phonon, four-phonon and isotope scattering, and wave-like tunnelling between branches, on forces from r²SCAN+rVV10", "program": "The DFT code, phono3py 4.13 and FourPhonon 1.3, with our own scripts for the force constants", "known_error": "In our tests near 300 K, some in PBEsol, crystals that were too anharmonic for this method or had imaginary modes came out at 0.3 to 4 times the measured value."}, "notes": ["Bi and As are ordered here on sites with like surroundings, over which a real sample may mix them at random. The conductivity is the ordered model's. Scattering by disorder is left out, so the disordered alloy's may be several times lower, above all where it mixes unlike masses.", "An element's sites are numbered in the order in which the structure lists them.", "Wavevectors q are in the reciprocal axes of the conventional cell.", "The vibrations are calculated without spin–orbit coupling, which can shift them with such heavy atoms.", "The remaining notes are on the crystal's structure and ground state.", "The ground state's two gaps alone don't show whether spin–orbit coupling has inverted the bands.", "Without spin–orbit coupling, the gap in r²SCAN+rVV10 of a compound of Pb, Bi or Po can be far wider than the real one, as it is in PbTe and Bi₂Te₃.", "With spin–orbit coupling a gap in r²SCAN+rVV10 is usually too narrow, unless the bands are inverted, so it needn't be nearer the real one than the gap without."], "caution": "Some of these results are doubtful; see the notes after them.", "values": {"conductivity_W_per_m_K": null}, "structure": {"cell": {"a": 4.049, "c": 29.335}, "sites": [["Bi", "3a", 0, 0, 0], ["As", "3a", 0, 0, 0.21], ["Te", "3a", 0, 0, 0.8235], ["Se", "3a", 0, 0, 0.3888], ["Se", "3a", 0, 0, 0.601]], "relaxed_in": "r²SCAN+rVV10", "starting_structure": "a calculated one, made by putting other elements into a structure from the Materials Project or the Crystallography Open Database and relaxing it with the learned potential PET-OMat"}, "ground_state": {"method": "r²SCAN+rVV10", "program": "dft", "energy_above_hull_meV_per_atom": 10, "magnetic_order": "none"}, "notes_on_the_results": {"notes": ["The conductivity isn't settled, since at 600 K the calculated widths of its phonons are on average 13.0% of their frequencies, and we trust this perturbation theory only up to 8%. The fitted force constants give no imaginary phonon.", "Much of the heat would pass by tunnelling between modes, which this method overestimates in a crystal of weakly bound layers, chains or molecules. The solution itself came to 0.83 W/(m K), as a mean over directions. That and the figures below may be far off, and count as no values. In our tests, crystals that were too anharmonic mostly came out at 0.4 to 0.9 times their measured conductivities, but CuI at 4 times. The force constants were fitted to the forces in 166 randomly displaced supercells, with Born charges found by perturbation theory with r²SCAN.", "By direction, the solution came to 1.04 W/(m K) in the plane of a and b, and 0.40 along c. The lowest isn't settled, since much of it is tunnelling between modes, which this method overestimates across weakly bound layers or chains.", "The heat capacity is 1.48 MJ/(m³ K). In displacements as large as classical thermal motion's, the cubic forces are 26% of the harmonic ones. The strongest bonds set that figure, which says little of a loosely held atom. Over all the modes, most of which carry little heat, the phonons' widths are on average 13.0% of their frequencies. Four-phonon collisions make 13% of the scattering of those that carry the heat.", "Half of the heat is carried by phonons below 30 cm⁻¹, and nine tenths below 106, in a spectrum that reaches 210. Half is carried by free paths of over 12 nm, in modes that hold 0.90% of the heat capacity. Half is carried by phonons that are faster than 1.6 km/s, and half by those that live longer than 6.2 ps. These medians follow whichever modes still carry the heat, so more scattering can raise them.", "By frequency, in steps of 20 cm⁻¹ from zero, the shares of the heat are 29, 38, 12, 6, 4, 5, 1 and 2%, with 3% above 160. By branch, counted from the lowest at each wavevector, the first 6 carry 25, 25, 27, 3, 3 and 2%, and the other 9 together 14%.", "These are the 8 modes with the largest shares of the heat on this mesh of 2,601 wavevectors, each with its number of equivalent wavevectors, its frequency, speed and lifetime, and their joint share: branch 3 at q = (1/17, 0, 0), ×6, 20 cm⁻¹, 3.5 km/s, 11 ps, 3.4%; branch 1 at q = (1/17, 0, 0), ×6, 9 cm⁻¹, 1.8 km/s, 39 ps, 3.2%; branch 3 at q = (0, 0, 1/3), ×2, 9 cm⁻¹, 2.4 km/s, 100 ps, 3.2%; branch 2 at q = (0, 1/17, 1/3), ×6, 11 cm⁻¹, 1.6 km/s, 52 ps, 2.7%; branch 3 at q = (1/17, 0, 1/3), ×6, 20 cm⁻¹, 3.1 km/s, 13 ps, 2.5%; branch 2 at q = (1/17, 0, 0), ×6, 12 cm⁻¹, 2.1 km/s, 21 ps, 2.3%; branch 1 at q = (0, 1/17, 1/3), ×6, 11 cm⁻¹, 1.8 km/s, 32 ps, 2.0%; branch 1 at q = (1/17, 0, 1/3), ×6, 13 cm⁻¹, 1.9 km/s, 28 ps, 1.9%. The modes nearest Γ also stand for the longer waves that the mesh misses, so their shares, and those of the lowest frequencies, depend on the mesh.", "It would be 12% higher without four-phonon scattering, the same with one isotope of each element, and 1% lower by relaxation times, which treat every collision as resisting the flow. Tunnelling between modes gives 32% of it, or 0.27 W/(m K), which is left out of the shares of the heat above. Our own correction for the longest sound waves, which phono3py's mesh samples poorly, gives 7% of the conductivity. In grains of 100 nm, whose walls scatter every phonon, it is 0.73 W/(m K), or 88% as much. That includes 0.27 W/(m K) of tunnelling, which was calculated again with the walls' scattering added to the modes' widths. Of the heat in those grains, tunnelling aside, half is carried below 33 cm⁻¹ and nine tenths below 111, and the lowest three branches carry 72%. Tunnelling isn't calculated again for the mean values without four-phonon scattering and with one isotope of each element, but is held at 0.27 W/(m K).", "By the fitted force constants, the lowest optical mode at Γ is 44 cm⁻¹, moving the atoms mostly perpendicular to c, with 35% of its kinetic energy on As, 29% on Bi and 26% on Te; and the lowest mode of the waves that double the cell, at q = (0, 0, 3/2), is 16 cm⁻¹, moving the atoms mostly perpendicular to c, with 39% of its kinetic energy on Bi, 21% on Te, 20% on Se (10% on Se2 and 10% on Se1) and 19% on As. Under 40 cm⁻¹ the fit can be off by tens of cm⁻¹, and can hide a weak instability. A mode can be low because its atoms are heavy, so these shares needn't show which atom is held most loosely.", "At 600 K its phonons are strongly damped. Heat then also shifts their frequencies, which is left out, and can change the value by a third or more.", "A separate calculation of its harmonic spectrum, by frozen waves, found no imaginary mode at its own wavevectors."]}, "run_times": {"this_property": ["Drawing of randomly displaced supercells: 1 s on 4 vCPUs (AMD EPYC).", "r²SCAN+rVV10 single point, 170 runs: from 11 s (20 atoms, 3×3×3 k-mesh) to 56 s (30 atoms, 72 k-points) on 16 vCPUs (AMD EPYC), summing to 64 min.", "r²SCAN DFPT permittivity and Born charges with their ground state (5 atoms, 338 k-points, further k-points of its own for the field's response): 35 s on 16 vCPUs (AMD EPYC).", "phono3py and FourPhonon, phonon Boltzmann transport with three-phonon scattering and randomly sampled four-phonon processes, after a fit of force constants to given forces (5 atoms, 2,601 three-phonon q-points): 3.0 min on 16 vCPUs (Intel Xeon).", "Together these used 18 vCPU-hours."]}}